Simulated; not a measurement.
{"formula": "C5H2N2O6U", "space_group": "C2/c", "property": "Bader charges", "method": {"name": "r²SCAN+rVV10, with Bader's analysis of the density", "program": "our DFT code", "known_error": "In our tests on over 100 crystals, our DFT code's and VASP's mean charges of an element differed by 0.01 e in the median, and by about 0.3 e at most, in perchlorates, where our DFT code's match a calculation with all the electrons."}, "notes": ["Sites are numbered by element in the order of the structure's list, and are given only where an element's atoms differ by 0.05 e or more.", "A Bader charge is not an oxidation state: in a salt it's usually smaller, and in an alloy it also counts how the atoms share the space.", "Our own script averages the atoms' charges, and gives any maximum of the density on a bond between two like atoms of a non-metal or metalloid to those atoms.", "The values leave out spin–orbit coupling.", "The remaining notes are on the crystal's structure and ground state.", "Where empty 5f levels set the gap, that in r²SCAN+rVV10 can be far narrower than a hybrid functional's, and we haven't tested it against measurement.", "With spin–orbit coupling a gap in r²SCAN+rVV10 is usually too narrow, so it needn't be nearer the real one than the gap without."], "caution": "The crystal's structure or ground state is in some doubt; see the notes after the results.", "values": {"mean_charges_e": {"U": 3.12, "C": 1.12, "O": -1.13, "N": -1.32, "H": 0.37}, "charges_of_unlike_sites_e": {"C1": 1.13, "C2": 0.46, "C3": 0.48, "C4": 1.77, "C5": 1.76, "O1": -0.91, "O2": -1.25, "O3": -1.27, "O4": -1.26, "O5": -1.23, "O6": -0.89, "H1": 0.19, "H2": 0.54}, "mean_basin_volumes_Å3": {"U": 14.8, "C": 7.4, "O": 16.4, "N": 13.7, "H": 3.4}}, "structure": {"cell": {"a": 19.974, "b": 6.759, "c": 13.601, "beta": 123.8}, "sites": [["U", "8f", 0.1308, 0.0913, 0.4955], ["C", "8f", 0.0986, 0.4924, 0.1284], ["C", "8f", 0.1121, 0.387, 0.7885], ["C", "8f", 0.1204, 0.2376, 0.7266], ["C", "8f", 0.1227, 0.4038, 0.9036], ["C", "8f", 0.1343, 0.0244, 0.742], ["O", "8f", 0.0247, 0.0644, 0.4069], ["O", "8f", 0.1143, 0.4246, 0.4321], ["O", "8f", 0.1347, 0.0675, 0.3233], ["O", "8f", 0.1394, 0.2528, 0.9678], ["O", "8f", 0.1435, 0.0592, 0.1672], ["O", "8f", 0.2366, 0.1176, 0.5841], ["N", "8f", 0.0976, 0.4462, 0.2229], ["N", "8f", 0.1121, 0.3159, 0.6276], ["H", "8f", 0.0918, 0.3851, 0.0652], ["H", "8f", 0.0998, 0.3055, 0.2528]], "relaxed_in": "r²SCAN+rVV10", "starting_structure": "a measured one from the Crystallography Open Database"}, "ground_state": {"method": "r²SCAN+rVV10", "program": "our DFT code", "energy_above_hull_meV_per_atom": 121, "magnetic_order": "none"}, "notes_on_the_results": {"notes": ["The basins leave out 3% of the cell, where the density is under 0.001 electrons per bohr³.", "The remaining notes are on the crystal's structure and ground state.", "The ground state's band edges weren't searched for again with spin–orbit coupling, so its gap with that may be too wide."]}, "run_times": {"this_property": ["Our DFT code, r²SCAN+rVV10 single point with Bader charges (64 atoms, 60 k-points): 66 s on 16 vCPUs (AMD EPYC)."]}}